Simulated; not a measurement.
{"formula": "C12H11Br2NO4", "space_group": "P-1", "property": "spin–orbit splittings at the band edges", "method": {"name": "r²SCAN with spin–orbit coupling", "program": "dft", "known_error": "In our tests on 11 semiconductors with no atom heavier than tellurium, r²SCAN's split-off energies were typically 5% under the measured ones (in Carrier and Wei, arXiv:cond-mat/0403409), while its gaps are usually too narrow, and its spin splittings have had only one test against measurement (Sakano et al., arXiv:1205.3005)."}, "notes": ["The bands, and so the gap, were made self-consistent with spin–orbit coupling, with no atom moved.", "The crystal has an inversion, which with time reversal keeps every level twofold, so no band's spins are split.", "Coordinates of k are in the reciprocal axes of the conventional cell.", "The remaining notes are on the crystal's structure and ground state.", "In a crystal of molecules, the gap in r²SCAN+rVV10 was typically 35 to 45% narrower than by G₀W₀ in our tests."], "values": {"r²SCAN_gap_without_the_coupling_eV": 3.34, "r²SCAN_gap_with_the_coupling_eV": 3.33, "valence_top_at": "zone-boundary point k = (0, 0.5, 0)", "conduction_bottom_at": "zone-boundary point k = (0.5, 0, 0)", "valence_spin_splitting_meV": 0, "valence_spin_splitting_coefficient_α_eV_Å": 0, "conduction_spin_splitting_meV": 0, "conduction_spin_splitting_coefficient_α_eV_Å": 0}, "structure": {"cell": {"a": 7.294, "b": 8.749, "c": 10.775, "alpha": 79.33, "beta": 76.13, "gamma": 82.75}, "sites": [["C", "2i", 0.021, 0.355, 0.167], ["C", "2i", 0.1783, 0.5822, 0.8358], ["C", "2i", 0.1907, 0.1665, 0.6574], ["C", "2i", 0.1991, 0.1141, 0.7855], ["C", "2i", 0.2165, 0.0657, 0.5682], ["C", "2i", 0.235, 0.9542, 0.8264], ["C", "2i", 0.2432, 0.8957, 0.9643], ["C", "2i", 0.2545, 0.9081, 0.6102], ["C", "2i", 0.2642, 0.849, 0.7382], ["C", "2i", 0.2958, 0.958, 0.1546], ["C", "2i", 0.4138, 0.522, 0.2429], ["C", "2i", 0.4859, 0.3539, 0.2547], ["H", "2i", 0.0352, 0.3016, 0.2645], ["H", "2i", 0.0674, 0.267, 0.1036], ["H", "2i", 0.1111, 0.4505, 0.1306], ["H", "2i", 0.1662, 0.9104, 0.2137], ["H", "2i", 0.1781, 0.196, 0.8528], ["H", "2i", 0.2134, 0.1098, 0.468], ["H", "2i", 0.2667, 0.5283, 0.2963], ["H", "2i", 0.3229, 0.0613, 0.1876], ["H", "2i", 0.4142, 0.8689, 0.1566], ["H", "2i", 0.4199, 0.5724, 0.1416], ["H", "2i", 0.4998, 0.5898, 0.2787], ["O", "2i", 0.2217, 0.7627, 0.0184], ["O", "2i", 0.2223, 0.4511, 0.8852], ["O", "2i", 0.2766, 0.0085, 0.0226], ["O", "2i", 0.3804, 0.249, 0.292], ["N", "2i", 0.3177, 0.6869, 0.7732], ["Br", "2i", 0.1456, 0.3821, 0.5982], ["Br", "2i", 0.297, 0.7718, 0.487]], "relaxed_in": "r²SCAN+rVV10", "starting_structure": "a measured one from the Crystallography Open Database"}, "ground_state": {"method": "r²SCAN+rVV10", "program": "dft", "energy_above_hull_meV_per_atom": 272, "magnetic_order": "none"}, "notes_on_the_results": {"notes": ["Without the coupling, neither edge is a threefold level that lies clear of the other bands, so no split-off energy is given.", "The remaining notes are on the crystal's structure and ground state.", "Its volume ends 6% smaller than in the measured structure from which it began. The calculation leaves out thermal and zero-point expansion."]}, "run_times": {"this_property": ["r²SCAN single point, 2 runs (60 atoms): 6 s (18 k-points) and 19 s (60 k-points) on 16 vCPUs (AMD EPYC).", "r²SCAN single point with band energies, 2 runs (60 atoms, 18 k-points): 19 s (bands at 59 k-points) and 26 s (bands at 95 k-points) on 16 vCPUs (AMD EPYC).", "r²SCAN+SOC single point with band energies (60 atoms, 18 k-points, with a search for the band edges over many further k-points): 21 s on 16 vCPUs (AMD EPYC).", "Together these used 24 vCPU-minutes."]}}